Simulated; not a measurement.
{"formula": "La2CuPdO6", "space_group": "P2_1/c", "property": "band gap", "method": {"name": "HSE06, without phonons or spin–orbit coupling", "program": "dft", "known_error": "In our tests on nine magnetic oxides of copper, HSE06's gap was always wider than the measured one, by 1.4 eV on average."}, "notes": ["The least direct gap is taken within one spin.", "HSE06's band edges were sought on its k-mesh, at points where the ground state's bands lie at or near their edges, and where its own levels pointed to a narrower gap. So a place that symmetry doesn't fix is usually taken from those bands, and is only rough.", "Coordinates of k are in the reciprocal axes of the conventional cell.", "The remaining notes are on the crystal's structure and ground state.", "Without a U, r²SCAN can turn an insulating oxide or halide with moments into a metal.", "r²SCAN can give a metal moments that are too large, or that the real one lacks, and can choose the wrong order."], "structure": {"cell": {"a": 5.588, "b": 5.64, "c": 9.597, "beta": 125.53}, "sites": [["La", "4e", 0.2585, 0.0439, 0.7497], ["Cu", "2a", 0, 0, 0], ["Pd", "2d", 0.5, 0, 0.5], ["O", "4e", 0.1659, 0.0172, 0.2475], ["O", "4e", 0.2549, 0.7118, 0.0431], ["O", "4e", 0.3316, 0.212, 0.0429]], "relaxed_in": "r²SCAN", "starting_structure": "a calculated one from the Alexandria database"}, "values": {"band_gap_eV": 1.01, "gap_type": "indirect", "valence_top_at": "zone-boundary point k = (0.5, 0, 0)", "conduction_bottom_at": "Γ", "least_direct_gap_eV": 1.47, "least_direct_gap_at": "near k = (0.46, 0, −0.45)", "sizes_of_the_largest_moments_within_atomic_spheres_μB": {"Cu": 0.76}}, "ground_state": {"method": "r²SCAN", "program": "dft", "energy_above_hull_meV_per_atom": 0, "band_gap_eV": 0.0, "magnetic_order": "ferromagnetic"}, "notes_on_the_results": {"notes": ["Both edges belong to the minority spin.", "The structure was relaxed as a metal's, since r²SCAN leaves it no gap."]}, "run_times": {"this_property": ["HSE06 single point with band energies, 4 runs (20 atoms, 64 k-points, spin-polarised): from 2.9 min (bands at 6 k-points) to 3.2 min (bands at 10 k-points) on 16 vCPUs (AMD EPYC), summing to 12 min."]}}